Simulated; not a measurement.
{"formula": "PrOCl", "space_group": "P4/nmm", "property": "surface energy and band edges", "of": {"face": "(0 0 1)", "termination": "Cl, with Pr at 1.35 Å beneath it as cut"}, "method": {"name": "r²SCAN on a slab, with HSE06 for the band edges that are marked so", "program": "our DFT code", "known_error": "In our tests on ten faces, ionisation energies were on average 0.4 eV off in HSE06 and 0.8 in r²SCAN, and up to 1.1 and 1.7 too low (MgO), and seven faces' affinities 0.3 and 0.4 eV off on average, and up to 0.9 and 1.2; the surface energy is untested."}, "notes": ["The cut breaks 11.9 Pr–Cl (3.10 Å) bonds per nm², for the two new faces together.", "The band edges leave out the 4f levels of Pr, which may really lie in the gap and set the ionisation energy or the affinity.", "The slab is bare and stoichiometric. A learned potential (PET-OMat) chose its cut and starting positions, from which r²SCAN relaxed it, with its middle held. A reconstruction may have been missed.", "The remaining notes are on the crystal's structure and ground state.", "Pr is calculated as trivalent, with its 4f electrons held in the core, so their moment and levels are left out. Its PAW file is pslibrary's, regenerated with an added f projector that was set by agreement with VASP.", "Pr's filled 4f level can really lie above the anions' bands, and narrow the gap greatly.", "The gap in r²SCAN is usually too narrow, unless a real 4f level lies inside it."], "values": {"surface_energy_J_per_m2": 0.27, "ionisation_energy_eV": 7.45, "electron_affinity_eV": 2.34, "ionisation_energy_hse06_eV": 8.1, "electron_affinity_hse06_eV": 2.11, "gap_at_face_eV": 5.11, "tensile_surface_stress_averaged_over_directions_N_per_m": 1.7, "outer_atoms_move_out_from_slab_middle_A": {"Cl": 0.07}}, "structure": {"origin_choice": 2, "cell": {"a": 4.092, "c": 6.847}, "sites": [["Pr", "2c", 0.25, 0.25, 0.175], ["O", "2a", 0.75, 0.25, 0], ["Cl", "2c", 0.25, 0.25, 0.6284]], "relaxed_in": "r²SCAN", "starting_structure": "a measured one from the Crystallography Open Database", "slab": {"atoms": 18, "thickness_A": 20.5, "surface_cell": {"a": 4.09, "b": 4.09, "gamma": 90.0}}}, "ground_state": {"method": "r²SCAN", "program": "our DFT code", "energy_above_hull_meV_per_atom": 0, "magnetic_order_without_4f_moments": "none"}, "run_times": {"this_property": ["The learned potential PET-OMat, first guess at the structure, which DFT may not use (6 atoms): 8 s on 4 vCPUs (Intel Xeon).", "The learned potential PET-OMat, screening and relaxations of candidate slabs, 2 runs (at most 128 atoms): 68 s (1 face) and 2.5 min (12 faces) on 16 vCPUs (AMD EPYC).", "Our DFT code, r²SCAN relaxation in a fixed cell, 2 runs (16 k-points, cell with vacuum): 11 s (12 atoms, 4 steps) and 14 s (18 atoms, 2 steps) on 4 vCPUs (AMD EPYC).", "Our DFT code, r²SCAN relaxation in a fixed cell, 2 runs (8 k-points, cell with vacuum, 6 steps): 22 s (36 atoms) and 37 s (54 atoms) on 16 vCPUs (AMD EPYC).", "Our DFT code, r²SCAN single point, 6 runs: from 8 s (6 atoms, 100 k-points) to 16 s (36 atoms, 3 k-points, cell with vacuum) on 4 vCPUs (AMD EPYC), summing to 65 s.", "Our DFT code, r²SCAN single point, 2 runs (10 k-points, cell with vacuum): 14 s (36 atoms) and 17 s (54 atoms) on 16 vCPUs.", "Our DFT code, r²SCAN single point with band energies, 2 runs (cell with vacuum): 11 s (18 atoms, 25 k-points, bands at 23 k-points) and 41 s (54 atoms, 10 k-points, bands at 21 k-points) on 16 vCPUs.", "Our DFT code, r²SCAN single point with band energies (6 atoms, 75 k-points, bands at 1 k-point): 5 s on 4 vCPUs (AMD EPYC).", "Our DFT code, HSE06 single point with band energies (6 atoms, 75 k-points, bands at 4 k-points): 36 s on 16 vCPUs (AMD EPYC).", "Our DFT code, HSE06 single point, 2 runs (cell with vacuum): 24 s (12 atoms, 9 k-points) and 4.3 min (36 atoms, 3 k-points) on 16 vCPUs (AMD EPYC).", "Together these used 3.1 vCPU-hours.", "These runs were for 2 cuts of its faces together."]}}